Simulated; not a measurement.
{"formula": "Sm3SbO7", "space_group": "Cmcm", "property": "band gap under pressure", "method": {"name": "r²SCAN, from cells of slightly less and more volume with the shape and atoms relaxed, at 0 K", "program": "our DFT code", "known_error": "In our tests of r²SCAN on nine mostly stiff crystals without moments, the gap's dE/d ln V was on average 1.0 eV from the measured one and its dE/dP 7 meV per GPa, though a soft crystal's error per GPa can be many times that; none of those tests used our PAW files with 4f in the core."}, "notes": ["With 4f held in the core, the band edges are those of the other electrons, and the real crystal may have a 4f level between them.", "The slopes leave out spin–orbit coupling, which can change them.", "The remaining notes are on the crystal's structure and ground state.", "Sm is calculated as trivalent, with its 4f electrons held in the core, so their moment and levels are left out. Its PAW file is pslibrary's, regenerated with an added f projector that was set by agreement with VASP.", "Sm's empty 4f level may really lie below the conduction band, and narrow the gap.", "The gap in r²SCAN is usually too narrow, unless a real 4f level lies inside it.", "The ground state's values with spin–orbit coupling are our DFT code's without it, plus the changes that VASP finds in r²SCAN, since our DFT code can't add it with our PAW files that hold 4f electrons in the core."], "structure": {"cell": {"a": 7.566, "b": 10.726, "c": 7.614}, "sites": [["Sm", "4a", 0, 0, 0], ["Sm", "8g", 0.2338, 0.2667, 0.25], ["Sb", "4b", 0, 0.5, 0], ["O", "4c", 0, 0.1353, 0.25], ["O", "4c", 0, 0.4362, 0.25], ["O", "4c", 0, 0.8703, 0.25], ["O", "16h", 0.1925, 0.3772, 0.5289]], "relaxed_in": "r²SCAN", "starting_structure": "a calculated one from the Materials Project"}, "values": {"gap_slope_with_pressure_meV_per_GPa": 31.1, "gap_slope_with_log_volume_eV": -5.11, "least_direct_gap_slope_with_log_volume_eV": -5.36, "hydrostatic_bulk_modulus_GPa": 164}, "ground_state": {"method": "r²SCAN", "program": "our DFT code", "energy_above_hull_meV_per_atom": 0, "band_gap_eV": 3.57, "band_gap_with_spin_orbit_eV": 3.56, "magnetic_order_without_4f_moments": "none"}, "notes_on_the_results": {"notes": ["With 2% less and more volume (steps of 0.02 in ln V), and the shape and atoms relaxed, the pressure changes by +3.43 and −3.14 GPa, which is a bulk modulus of 164 GPa. Each 1% of volume changes a by 0.41%, b by 0.30% and c by 0.28%.", "The r²SCAN gap changes by +103 meV when squeezed and by −102 meV when stretched, so dE/d ln V is −5.11 eV and dE/dP is 31.1 meV per GPa.", "The least direct gap changes by +107 meV when squeezed and by −107 meV when stretched, so its dE/d ln V is −5.36 eV and its dE/dP is 32.6 meV per GPa."]}, "run_times": {"this_property": ["Our DFT code, r²SCAN relaxation in a fixed cell, 6 runs (22 atoms, 128 k-points): from 14 s (2 steps) to 21 s (4 steps) on 16 vCPUs (AMD EPYC), summing to 1.8 min.", "Our DFT code, r²SCAN single point with band energies, 3 runs (22 atoms, 36 k-points, bands at 37 k-points): 9 to 10 s each on 16 vCPUs (AMD EPYC), summing to 28 s.", "Together these used 36 vCPU-minutes."]}}